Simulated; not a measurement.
{"formula": "K3PbIn3Br8", "space_group": "R-3m", "property": "orbital make-up of the electronic states", "method": {"name": "r²SCAN+rVV10, with Löwdin's projections of the states", "program": "our DFT code", "known_error": "In our tests on 61 crystals, our DFT code and VASP agreed within 0.05 eV on a centre and 1 point on a share nine times in ten, but another choice of orbitals often changes a share by 10 to 60% of itself, and typically moves a centre by 0.1 eV, or by 0.3 for an early metal's d and 0.7 for a metal's p."}, "notes": ["Our DFT code projects the states on free atoms' orbitals, made orthogonal by Löwdin's method, and our own script averages over energy, so counts and shares are approximate.", "A shell's centre is the mean energy of the middle 80% of its filled states, over all its element's atoms, and its marks are the means around their 10% and 90% points. Its count includes its share of the bonds, so a formally empty shell has one too.", "Energies are from the valence-band top, and states are counted down to −17 eV. A shell may have gaps between its marks, so its centre is a mean and needn't be a level. Weight in a distant band can pull a mark far out, and the centre too.", "The shares of the highest filled and the lowest empty state are means over any states that are degenerate with them. Those within 0.3 eV can differ, since a flatter band nearby can outweigh that state.", "The rest of the states lies in shells that aren't named, such as most elements' outer s, or in no orbital, as between the atoms. Most metals' empty p shells aren't projected on, so their neighbours' counts and shares take in part of that weight.", "These states are calculated without spin–orbit coupling, which would split Br 4p, In 5p and Pb 6p.", "The remaining notes are on the crystal's structure and ground state.", "Without spin–orbit coupling, the gap in r²SCAN+rVV10 of a halide of Tl or Pb is typically about 10% too narrow.", "With spin–orbit coupling a gap in r²SCAN+rVV10 is usually too narrow, so it needn't be nearer the real one than the gap without."], "structure": {"cell": {"a": 9.205, "c": 22.956}, "sites": [["K", "9d", 0.5, 0, 0.5], ["Pb", "3a", 0, 0, 0], ["In", "9e", 0.5, 0, 0], ["Br", "6c", 0, 0, 0.2479], ["Br", "18h", 0.1539, 0.8461, 0.0786]], "relaxed_in": "r²SCAN+rVV10", "starting_structure": "a calculated one from the Alexandria database"}, "values": {"filled_shells": {"K 3p": {"electrons_per_atom": 6.0, "centre_eV": -12.79, "lower_mark_eV": -12.9, "upper_mark_eV": -12.7}, "Pb 6s": {"electrons_per_atom": 2.0, "centre_eV": -6.85, "lower_mark_eV": -7.7, "upper_mark_eV": -0.8}, "Pb 6p": {"electrons_per_atom": 1.4, "centre_eV": null, "lower_mark_eV": null, "upper_mark_eV": -2.4}, "In 5s": {"electrons_per_atom": 1.9, "centre_eV": -2.14, "lower_mark_eV": -4.0, "upper_mark_eV": -0.1}, "In 5p": {"electrons_per_atom": 0.8, "centre_eV": null, "lower_mark_eV": null, "upper_mark_eV": -2.0}, "Br 4p": {"electrons_per_atom": 5.5, "centre_eV": -2.08, "lower_mark_eV": -3.3, "upper_mark_eV": -1.0}}, "shares_within_0.3_eV_of_the_valence_band_top_percent": {"Br 4p": 52, "In 5s": 46, "the rest": 3}, "shares_within_0.3_eV_of_the_conduction_band_bottom_percent": {"In 5p": 51, "Pb 6p": 26, "Br 4p": 4, "the rest": 19}, "shares_of_the_highest_filled_state_percent": {"Br 4p": 56, "In 5s": 42, "the rest": 2}, "shares_of_the_lowest_empty_state_percent": {"In 5p": 50, "Pb 6p": 23, "Br 4p": 1, "the rest": 26}}, "ground_state": {"method": "r²SCAN+rVV10", "program": "our DFT code", "energy_above_hull_meV_per_atom": 53, "magnetic_order": "none"}, "notes_on_the_results": {"notes": ["Part of Pb 6p lies far down, among the s bands, which pull its lower mark down to −13.6 eV, and can pull its centre too, which comes out at −3.88 eV, so neither is given as a value.", "Part of In 5p lies far down, among the s bands, which pull its lower mark down to −14.3 eV, and can pull its centre too, which comes out at −4.04 eV, so neither is given as a value.", "The highest energy at which K 3p holds most of the states is −12.66 eV, and the next band begins 5.10 eV above that."]}, "run_times": {"this_property": ["Our DFT code, r²SCAN+rVV10 single point with density of states (15 atoms, 4×4×4 k-mesh, 8×8×8 k-mesh for the density of states): 60 s on 16 vCPUs (Intel Xeon)."]}}